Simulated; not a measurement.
{"formula": "CdS", "space_group": "P6_3mc", "property": "a dopant's or impurity's charge states, levels and formation energy", "of": {"defect": "interstitial Ar"}, "series": ["Guests between the atoms in CdS (P6_3mc)", "Ar between the atoms in different crystals"], "results": {"r²SCAN+rVV10": {"method": {"name": "r²SCAN+rVV10 supercell at one k-point, searched from several starting structures in PBEsol, corrected for its size, and set against HSE06's band edges, with the energies of the states that are stable or nearly so from a larger supercell of 96 atoms", "program": "VASP 6.6.1 for the supercells and the alignment of the band edges, and our DFT code for the host's permittivities, gap in HSE06 and competing phases, with our own scripts for the search, the relaxations and the size correction", "known_error": "As it's run here, against 10 measured levels of interstitials (all in Si or Ge), this method was 0.08 eV off on average, or 7% of the gap (18% at worst), where guessing mid-gap is 27% off. Any that it didn't find in the gap (2) count as at its edge. That passed our mark. The tests of the method as it's run here weren't blind: the calculation, and our rules for which values count, were refined after results on those cases had been seen, though nothing was fitted to them. Formation energies were checked only for 8 interstitial 3d metals in Si, and were 0.43 eV (16%) from measured ones on average, and mostly too low.", "formation_energies": "They are VASP's, all lowered by 0.04 eV, which is our DFT code's difference from it on single points at a charge of 0, each with its own elements. That is because VASP's PAW files here are lighter."}, "values": {"host_band_gap_in_HSE06_eV": 2.23, "stable_charges": [0], "transition_levels": [], "formation_energy_with_fermi_level_at_valence_band_top_eV": {"0": 2.09}, "formation_energy_with_fermi_level_in_mid_gap_eV": 2.09, "growth_for_these_energies": {"favours_the_defect": "most", "chemical_potentials_from_elements_at_0_K_eV": {"Ar": 0.0}, "in_equilibrium_with": ["elemental Ar"]}}, "bader_charges": {"method": "Bader's partition of r²SCAN+rVV10's density in our DFT code, on VASP's structures and spins, in units of e. They are usually much smaller than formal charges.", "by_the_cell's_charge": {"0": {"guest": -0.09, "nearest_neighbours": [{"element": "Cd", "count": 6, "mean_charge": 0.95, "in_the_perfect_crystal": 0.94}, {"element": "S", "count": 6, "mean_charge": -0.94, "in_the_perfect_crystal": -0.94}]}}}, "second_code": {"method": "Our DFT code repeated the stable states in r²SCAN+rVV10 as single points on VASP's structures and spins, with its own PAW files and its own energies of the elements. It then searched each for a lower electronic state, with the spin free and the atoms held. The structures, the band edges, any change in a larger supercell and any hydrogen-like estimate are taken from the first calculation, so those aren't checked.", "formation_energy_from_the_elements_in_mid_gap": {"VASP_eV": 2.13, "dft_eV": 2.09, "difference_as_percent": -2.0}, "search_by_charge": {"0": "It found no state more than 0.05 eV lower."}}}, "HSE06": {"method": {"name": "HSE06 supercell at one k-point, with the atoms relaxed from where r²SCAN+rVV10 left them after a search in PBEsol, and corrected for its size, with r²SCAN+rVV10's changes of energy in a larger supercell of 96 atoms", "program": "Our DFT code, after the semilocal runs in VASP 6.6.1, with our own scripts for the search, the relaxations and the size correction", "known_error": "As it's run here, against 9 measured levels of interstitials (all in Si or Ge), this method was 0.13 eV off on average, or 12% of the gap (28% at worst), where guessing mid-gap is 26% off. Any that it didn't find in the gap (2) count as at its edge. That missed our pass mark, since it lacked over a fifth of the levels. It gave no value for 1 more. The tests of the method as it's run here weren't blind: the calculation, and our rules for which values count, were refined after results on those cases had been seen, though nothing was fitted to them."}, "values": {"host_band_gap_eV": 2.23, "stable_charges": [0], "transition_levels": []}}, "DD-RSH-CAM": {"method": {"name": "DD-RSH-CAM supercell at one k-point, with the atoms relaxed from where r²SCAN+rVV10 left them after a search in PBEsol, and corrected for its size, with r²SCAN+rVV10's changes of energy in a larger supercell of 96 atoms", "program": "Our DFT code, after the semilocal runs in VASP 6.6.1, with our own scripts for the search, the relaxations and the size correction", "known_error": "As it's run here, against 9 measured levels of interstitials (all in Si or Ge), this method was 0.23 eV off on average, or 20% of the gap (54% at worst), and mostly too high, where guessing mid-gap is 26% off. Any that it didn't find in the gap (2) count as at its edge. That missed our pass mark, since it lacked over a fifth of the levels. It gave no value for 1 more. The tests of the method as it's run here weren't blind: the calculation, and our rules for which values count, were refined after results on those cases had been seen, though nothing was fitted to them."}, "values": {"host_band_gap_eV": 2.81, "stable_charges": [0], "transition_levels": []}}}, "agreement": "The functionals r²SCAN+rVV10, HSE06 and DD-RSH-CAM agree that this defect stays neutral, with no donor or acceptor level. These results aren't independent: the hybrids start from r²SCAN+rVV10's structures and spins, or from each other's, and try no other charge, and r²SCAN+rVV10 takes HSE06's band edges.", "formation_energy_from_the_elements_in_mid_gap": {"about": "The guest comes from its element at 0 K, and any atom that it replaces returns to its own, so no compound limits their chemical potentials. The Fermi level is in the middle of HSE06's gap, and each method has its own lowest charge there. The elements have r²SCAN's structures and magnetic orders in each method, but for weak moments and moves worth under 0.05 eV, and any change that r²SCAN found in a larger supercell is added in each. Unless it's noted otherwise, the r²SCAN and rev-vdW-DF2 values are VASP's, shifted by our DFT code's difference from it on single points in r²SCAN. The HSE06 value comes from the same code and supercells as its levels, with no dispersion forces. The rev-vdW-DF2 value comes from single points in VASP on r²SCAN's structures and spins, at each charge within 0.5 eV of the lowest in r²SCAN. HSE06's and rev-vdW-DF2's formation energies haven't been checked against measurements.", "r²SCAN+rVV10": {"program": "VASP, shifted towards our DFT code", "charge": 0, "energy_eV": 2.09}, "HSE06": {"program": "our DFT code", "charge": 0, "energy_eV": 2.61, "by_charge_with_fermi_level_at_valence_band_top_eV": {"0": 2.61}}, "rev-vdW-DF2": {"program": "VASP, shifted towards our DFT code", "charge": 0, "energy_eV": 2.13}, "agreement": {"on_the_sign": "they agree", "spread_eV": 0.52, "spread_as_percent_of_the_mean_size": 23}}, "explaining_quantities": {"about": "These are for the first supercell, and the charges that came out stable, except those whose energy is only an estimate. Each functional relaxes from the last one's structure, and stops once it's predicted to gain under 8 meV more (16 in r²SCAN, after its first step), so distances may be a few hundredths of an Å off its own minimum, or still the last one's. One k-point can split bonds that should be equal, by as much as 6% for a soft centre in a narrow gap, and so a splitting of that size doesn't show a real distortion. A guest's move off its site may be false too. Orbitals are Kohn–Sham ones at the supercell's one k-point, which misses the band edges, and count from that functional's own valence-band top with no correction for the cell's charge, so they aren't transition levels. The nearest atoms needn't all be bonded.", "host_band_edges_on_r²SCAN+rVV10's_structure_with_the_mean_potentials_aligned": {"r²SCAN+rVV10": {"valence_band_top_eV": 0.0, "conduction_band_bottom_eV": 1.6}, "HSE06": {"valence_band_top_eV": -0.38, "conduction_band_bottom_eV": 1.85}}, "host_static_permittivity_in_r²SCAN_principal_values": [8.5, 8.5, 9.1], "r²SCAN+rVV10": {"moments_and_shares": "within VASP's atomic spheres", "by_charge": {"0": {"no_atom_moved_in_this_functional": true, "nearest_atoms_Å": {"Cd": [2.83, 2.84, 2.84, 3.23, 3.24, 3.25], "S": [2.91, 2.91, 2.91, 3.13, 3.13, 3.14]}, "largest_move_of_a_host_atom_Å": 0.18, "the_cell's_moment_μB": 0, "highest_filled_orbital": {"eV": -0.16, "percent_on_the_guest": 0}, "lowest_empty_orbital": {"eV": 2.54, "percent_on_the_guest": 0}}}}, "HSE06": {"moments_and_shares": "Hirshfeld's and Voronoi's, in our DFT code", "by_charge": {"0": {"no_atom_moved_in_this_functional": true, "nearest_atoms_Å": {"Cd": [2.83, 2.84, 2.84, 3.23, 3.24, 3.25], "S": [2.91, 2.91, 2.91, 3.13, 3.13, 3.14]}, "largest_move_of_a_host_atom_Å": 0.18, "the_cell's_moment_μB": 0, "highest_filled_orbital": {"eV": -0.18, "percent_on_the_guest": 0}, "lowest_empty_orbital": {"eV": 3.18, "percent_on_the_guest": 1}}}}, "DD-RSH-CAM": {"moments_and_shares": "Hirshfeld's and Voronoi's, in our DFT code", "by_charge": {"0": {"no_atom_moved_in_this_functional": true, "nearest_atoms_Å": {"Cd": [2.83, 2.84, 2.84, 3.23, 3.24, 3.25], "S": [2.91, 2.91, 2.91, 3.13, 3.13, 3.14]}, "largest_move_of_a_host_atom_Å": 0.18, "the_cell's_moment_μB": 0, "highest_filled_orbital": {"eV": -0.19, "percent_on_the_guest": 0}, "lowest_empty_orbital": {"eV": 3.8, "percent_on_the_guest": 1}}}}}, "structure": {"host": {"relaxed_in": "r²SCAN+rVV10", "relaxed_by": "our DFT code", "cell": {"a": 4.144, "c": 6.736}, "sites": [["Cd", "2b", "1/3", "2/3", 0], ["S", "2b", "1/3", "2/3", 0.3768]], "starting_structure": "a measured one from the Crystallography Open Database"}, "defect_in_r²SCAN+rVV10": {"supercell_vectors_Å": [[8.287, 0.0, -6.736], [-4.144, 7.177, -6.736], [4.144, 7.177, 6.736]], "the_16_nearest_atoms_from_the_guest_by_charge_Å": {"0": [["Cd", -2.2, 1.27, -1.23], ["Cd", 0.02, -2.56, -1.21], ["Cd", 2.24, 1.28, -1.2], ["S", 2.2, 1.26, 1.43], ["S", -2.21, 1.26, 1.41], ["S", -0.01, -2.55, 1.42], ["S", 0.01, 2.4, -2.01], ["S", -2.06, -1.22, -2.02], ["S", 2.1, -1.2, -2.0], ["Cd", -0.01, 2.38, 2.19], ["Cd", 2.07, -1.21, 2.18], ["Cd", -2.08, -1.2, 2.19], ["Cd", -4.13, -2.39, -1.2], ["Cd", 0.01, 4.78, -1.2], ["Cd", 4.16, -2.39, -1.19], ["S", -0.02, 4.77, 1.34]]}}}, "notes": {"on all the methods": ["Charges from +2 to −2 were calculated, in a supercell of 48 atoms whose images lie 10.7 Å apart. There, at one mean-value k-point, away from Γ, VASP relaxed 36 defect structures with PBEsol, and then, with r²SCAN+rVV10, the best at each charge that the defect held. A relaxation stops, often at its first step in the second functional, once it is predicted to gain under 4 meV more in the first or 8 meV in the second (16 after its first step), and that gain is counted. One that runs out of steps may have up to 50 meV left. The size correction (after Kumagai and Oba) uses a static permittivity of 8.5 to 9.1 by axis. Of the structures in PBEsol, 24 began from random places, at a charge of 0. An earlier best structure at each such charge was also relaxed further in PBEsol, towards a tolerance of 0.2 meV. Where PBEsol left other forms near the best there, the lowest few were relaxed in r²SCAN+rVV10 too. That stage found no clearly lower state that is counted.", "At a charge of 0, it has 6 Cd at 2.83 to 3.25 Å and 6 S at 2.91 to 3.14 Å.", "Only its likeliest places and some random ones were calculated, so a lower one may have been missed.", "A guest that takes a host atom's site, and leaves that atom between the others, can count as this defect too, but the search often misses such forms. The values aren't compared with those of the two as separate defects, which may cost less.", "Only the nearest neighbours are listed, so longer bonds may be left out.", "Every value leaves out spin–orbit coupling, which in r²SCAN+rVV10 hardly changes the host's gap.", "The host was relaxed with its symmetry kept. On a coarser k-mesh that both codes took, VASP's gap with the supercell's PAW files differs from our DFT code's in HSE06 by −0.007 eV (−0.3%), and in DD-RSH-CAM by +0.011 eV (+0.4%).", "DD-RSH-CAM's share of exact exchange comes from the electronic permittivity in r²SCAN, and wasn't made self-consistent. Fitted to the screening in the random-phase approximation on r²SCAN's bands, its inverse range is 1.25 Å⁻¹.", "The search can still miss a lower structure. In 91 settled defects of a random sample, twelve further random starting structures at each charge that they held lowered the least energy at some Fermi level by over 0.1 eV in 11, in r²SCAN's first supercell. The median of those falls was 0.4 eV (17% of the gap), and the largest 1.9 eV. Counting unstable charges too, 27 of 424 states fell by over 0.1 eV. This record's search had one more round than was tested there, and how often that still misses a structure wasn't measured.", "To scale any error here, 0.1 eV is 4.5% of this crystal's gap in HSE06. The tests and other runs of ours that the methods' notes cite mostly used earlier builds of the programs."], "on r²SCAN+rVV10": ["Aligned by the mean electrostatic potential, HSE06's valence-band top lies 0.38 eV below r²SCAN+rVV10's, and its conduction-band bottom 0.26 eV above r²SCAN+rVV10's, whose gap is 1.60 eV with the supercell's settings. Unless it is said below, a deep level stays put while those edges move, so its depth changes by that edge's shift.", "With r²SCAN+rVV10, VASP also relaxed the states that are stable or nearly so in a larger supercell, of 96 atoms whose images lie 13.5 Å apart, and corrected them likewise. That changed their energies by −0.05 eV at 0. The results include those changes, while the structures are the first cell's. Any other charge takes the change of the nearest one that was repeated. Counting from the valence-band top, the first cell alone gave no level in the gap.", "The defect is neutral at every Fermi level, with no level in the gap.", "The chemical potentials rest on energies at 0 K in r²SCAN+rVV10, by our DFT code, of the elements, the host and any competing phases, each relaxed within its symmetry and searched for lower magnetic states in small cells. Those phases were picked from lists of known and predicted crystals by earlier calculations and learned potentials' estimates, so one may have been missed. Unmeasured cells that seem to be only the host with a little of the guest weren't counted."], "on HSE06": ["Our DFT code then relaxed the perfect cell and one of the defect's structures in HSE06, on the same lattice but without dispersion forces. The perfect cell's atoms hardly moved. The valence-band top and the gap of 2.23 eV are HSE06's by our DFT code for the crystal's own cell, whose atoms were relaxed likewise, but on a k-mesh and with its symmetry kept. That hardly changed the gap.", "At each structure's end our DFT code searched for a lower electronic state, with the net spin free. The atoms were held in that search, so it can miss a state that is lower only once they have moved. For the states that count it found none more than 0.03 eV lower.", "With r²SCAN+rVV10, VASP also relaxed the states that are stable or nearly so in a larger supercell, of 96 atoms whose images lie 13.5 Å apart, and corrected them likewise. That changed their energies by −0.05 eV at 0. HSE06 wasn't run in that cell, and its energies at those charges are given the same changes. Any other charge takes the change of the nearest one that was repeated.", "The defect is neutral at every Fermi level, with no level found in the gap. No positive state was found to be stable in the gap. No negative state was found to be stable in the gap.", "Counting from the valence-band top, the study from r²SCAN+rVV10's energies, in the same gap, has no level in the gap.", "The defect's own relaxation in HSE06 gained 0.00 eV at 0."], "on DD-RSH-CAM": ["Our DFT code then relaxed the perfect cell and one of the defect's structures in DD-RSH-CAM, on the same lattice but without dispersion forces. The perfect cell's atoms hardly moved. The valence-band top and the gap of 2.81 eV are DD-RSH-CAM's by our DFT code for the crystal's own cell, whose atoms were relaxed likewise, but on a k-mesh and with its symmetry kept. That hardly changed the gap. DD-RSH-CAM's share of exact exchange falls from 100% at short range to 18% at long range, which is the inverse of the crystal's electronic permittivity, and is half way between at 0.4 Å.", "At each structure's end our DFT code searched for a lower electronic state, with the net spin free. The atoms were held in that search, so it can miss a state that is lower only once they have moved. For the states that count it found none more than 0.03 eV lower.", "With r²SCAN+rVV10, VASP also relaxed the states that are stable or nearly so in a larger supercell, of 96 atoms whose images lie 13.5 Å apart, and corrected them likewise. That changed their energies by −0.05 eV at 0. DD-RSH-CAM wasn't run in that cell, and its energies at those charges are given the same changes. Any other charge takes the change of the nearest one that was repeated.", "The defect is neutral at every Fermi level, with no level found in the gap. No positive state was found to be stable in the gap. No negative state was found to be stable in the gap.", "Counting from the valence-band top, the study from r²SCAN+rVV10's energies, in HSE06's gap of 2.2 eV, has no level in the gap.", "The defect's own relaxation in DD-RSH-CAM gained 0.00 eV at 0."]}, "run_times": ["HSE06 single point, with a search for lower states, in our DFT code (48 atoms): 574 s on 8 vCPUs (Intel Xeon).", "HSE06 relaxation, with a search for lower states, in our DFT code, 2 runs (48 to 49 atoms): 356 to 376 s each on 8 vCPUs (Intel Xeon).", "HSE06 band edges of the host in our DFT code (4 atoms): 19 s on 16 vCPUs (Intel Xeon).", "HSE06 relaxation of the host's own cell in our DFT code (4 atoms): 7 s on 8 vCPUs (AMD EPYC).", "DD-RSH-CAM single point, with a search for lower states, in our DFT code (48 atoms): 212 s on 8 vCPUs (AMD EPYC).", "DD-RSH-CAM relaxation, with a search for lower states, in our DFT code, 2 runs (48 to 49 atoms): 389 to 469 s each on 8 vCPUs (Intel Xeon).", "DD-RSH-CAM band edges of the host in our DFT code (4 atoms): 26 s on 16 vCPUs (Intel Xeon).", "DD-RSH-CAM relaxation of the host's own cell in our DFT code (4 atoms): 24 s on 8 vCPUs (Intel Xeon).", "HSE06 single point of a reference in our DFT code (1 atoms): 5 s on 8 vCPUs (AMD EPYC).", "r²SCAN+rVV10 single point, with a search for lower states, in our DFT code, 2 runs (48 to 49 atoms): 30 to 32 s each on 8 vCPUs (AMD EPYC).", "r²SCAN+rVV10 single point of a reference in our DFT code (1 atoms): 11 s on 8 vCPUs (Intel Xeon)."]}